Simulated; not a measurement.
{"formula": "Ca3Al2Si3O12", "space_group": "Ia-3d", "property": "point defect", "of": {"defect": "O vacancy"}, "method": {"name": "HSE06 supercell at one k-point, with the atoms held where r²SCAN left them after a search in PBEsol, and corrected for its size", "program": "VASP 6.6.1, with our DFT code for the band gap and the permittivities, and pydefect 0.10.1 for the correction", "known_error": "Seven anion vacancies' levels were 0.5 eV from measured ones on average."}, "notes": ["Only the nearest neighbours are listed, so longer bonds may be left out.", "The remaining notes are on the crystal's structure and ground state.", "The gap in r²SCAN is typically 20 to 30% too narrow, by our tests."], "caution": "Some of these results are doubtful; see the notes after them.", "structure": {"cell": {"a": 11.846}, "sites": [["Ca", "24c", 0.125, 0, 0.25], ["Al", "16a", 0, 0, 0], ["Si", "24d", 0.375, 0, 0.25], ["O", "96h", 0.0383, 0.0451, 0.6512]], "relaxed_in": "r²SCAN", "starting_structure": "a measured one from the Crystallography Open Database"}, "values": {"host_band_gap_eV": 7.07, "stable_charges": [2, 0, -1], "further_charges_may_be_stable": true, "transition_levels": [{"charges": "+2/0", "above_valence_band_eV": 3.52, "below_conduction_band_eV": 3.55}, {"charges": "0/-1", "above_valence_band_eV": 6.87, "below_conduction_band_eV": 0.2}]}, "ground_state": {"method": "r²SCAN", "program": "our DFT code", "energy_above_hull_meV_per_atom": 0, "magnetic_order": "none"}, "notes_on_the_results": {"notes": ["Charges from +2 to −2 were calculated, in a supercell of 80 atoms whose images lie 10.3 Å apart. There, at one mean-value k-point, away from Γ, VASP relaxed 14 defect structures with PBEsol, and then, with r²SCAN, the best at each charge that the defect held. A relaxation stops, often at its first step in the second functional, once it is predicted to gain under 4 meV more in the first or 8 meV in the second, and that gain is counted. One that runs out of steps may have up to 50 meV left. The size correction (after Kumagai and Oba) uses a static permittivity of 8.6.", "VASP then ran HSE06 on five of the defect's structures and on the perfect cell, with the atoms held. Those are the states that were stable in r²SCAN or might become so, and the hybrid hasn't tested any other charge. The valence-band top is the perfect cell's highest level, moved by r²SCAN's step from its k-point to the true top, and the gap of 7.1 eV is HSE06's by our DFT code.", "As the Fermi level rises through the gap, the defect's charge goes from +2 to 0, then −1. (+2/0) lies 3.52 eV above the valence-band top and 3.55 eV below the conduction-band bottom. It takes more than one electron at once, but there the charge +1 lies 0.01 eV higher, so near that a negative U isn't shown. (0/−1) lies 6.87 eV above the valence-band top and 0.20 eV below the conduction-band bottom.", "Counting from the valence-band top, the study from r²SCAN's energies, in the same gap, has (+2/+1) at 3.32 eV; (+1/0) at 3.58 eV; (0/−1) at 6.80 eV.", "At a charge of +2, one Si atom nearby moves 1.0 Å away from the site, and then has 4 O at 1.60 to 1.82 Å. At a charge of 0, its nearest Si (at first 1.65 Å away) moves about 0.1 Å inwards, and its nearest Al (at first 1.92 Å away) moves about 0.1 Å outwards. At a charge of −1, with one unpaired electron and 63% of the atoms' spin on two Ca, one Al and one Si, its nearest Si (at first 1.65 Å away) moves about 0.05 Å inwards, and its nearest Al (at first 1.92 Å away) moves about 0.05 Å outwards.", "HSE06 often makes so wide a gap too narrow, by a few tenths of an eV or, in the widest, by over 2 eV, so levels may lie further from one edge or both than is given, and one just inside the true gap may be missed."]}, "run_times": {"this_property": ["Our DFT code, r²SCAN single point (80 atoms, 3×3×3 k-mesh): 8 s on 16 vCPUs (AMD EPYC).", "Our DFT code, HSE06 single point (80 atoms, 2×2×2 k-mesh): 2.9 min on 16 vCPUs (AMD EPYC).", "Our DFT code, r²SCAN single point with band energies (80 atoms, 3×3×3 k-mesh, bands at 4 k-points): 12 s on 16 vCPUs (AMD EPYC).", "Our DFT code, r²SCAN DFPT Γ-point phonons, permittivity and Born charges with their ground state (80 atoms, 3×3×3 k-mesh, further k-points of its own for the field's response): 9.0 min on 16 vCPUs (Intel Xeon).", "pydefect, finite-size charge corrections, 18 runs: 2 to 4 s each on 4 vCPUs, summing to 45 s.", "Its runs, timed or not, include those on the perfect crystal, and the semilocal search for the defect's structures."]}}